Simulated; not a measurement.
{"formula": "NbVSn4", "space_group": "I4/mcm", "property": "magnetocrystalline anisotropy and orbital moments", "method": {"name": "r²SCAN with spin–orbit coupling, in the projected form, by second variation, summed by tetrahedra, without the spins' canting", "program": "dft", "known_error": "On 20 ferromagnetic metals in our tests, given their measured structures and orders, it had the measured easy direction for 16 and the anisotropy constant within a factor of two for 10, but another order can reverse its sign. r²SCAN has no unique form for spins that can tilt. On 60 random magnets with small cells, in the DFT code but with smearing, older PAW data and coarser k-meshes, the spin–orbit part in its multicollinear form, which we trust less, differed from the projected form's by a median of 21%, and had the other sign for 6."}, "notes": ["The anisotropy is for 0 K, and includes the dipolar energy. We haven't tested the orbital moments against measurements.", "The remaining notes are on the crystal's structure and ground state.", "r²SCAN puts grey tin, the reference for Sn, about 0.1 eV per atom too far below white tin, the metal (against the real difference in Mehl et al., arXiv:2010.07168). So a metal's formation energy can be about 0.1 eV too high for each Sn atom, as our fit to measured intermetallics also finds, with a wide scatter. That changes its energy above the hull only where elemental Sn is a competing phase.", "r²SCAN can give a metal moments that are too large, or that the real one lacks, and can choose the wrong order."], "caution": "Some of these results are doubtful; see the notes after them.", "values": {"anisotropy_constant_MJ_per_m3": -0.026, "anisotropy_energy_meV_per_magnetic_atom": -0.011, "easy_plane_at_right_angles_to": "c", "direction_is_clear_of_the_k_point_error": false, "orbital_moments_μB": {"spins along c": {"Nb": -0.065, "V": -0.023, "Sn": -0.002}, "spins along a": {"Nb": -0.031, "V": -0.03, "Sn": -0.002}}}, "structure": {"cell": {"a": 6.818, "c": 11.326}, "sites": [["Nb", "4c", 0, 0, 0], ["V", "4a", 0, 0, 0.25], ["Sn", "16l", 0.1585, 0.6585, 0.134]], "relaxed_in": "r²SCAN", "starting_structure": "a calculated one from the Alexandria database"}, "ground_state": {"method": "r²SCAN", "program": "dft", "energy_above_hull_meV_per_atom": 90, "magnetic_order": "ferrimagnetic"}, "notes_on_the_results": {"notes": ["In the calculated order, spins are opposed in all of the Nb–V pairs at 2.83 Å. The real crystal's pattern can be another.", "Spin–orbit coupling is added to the collinear state by second variation. In r²SCAN the spin moments within atomic spheres are Nb 1.11, V −1.58 μB. The magnetic atoms are taken to be those of Nb and V.", "The spins come out lying in the plane at right angles to c. Along c they cost 0.0109 meV per magnetic atom more, so K = −0.0265 MJ/m³, to within about 0.0371 from the k-points and how they are summed. K is too near its error, so which direction is easier isn't settled.", "In meV per magnetic atom, the energy along a less that along c is made of +0.0018 from spin–orbit coupling in second variation with smearing, +0.0049 from removing the smearing and −0.0176 from the dipolar fields between the atoms (without a sample's shape). Half the change in each element's spin–orbit energy is Nb +0.0327, V −0.0181, Sn −0.0168. That splits what two elements cause together equally between them, and would add up to the first part if second order were exact. The shares leave out what removing the smearing adds, so they are at best a rough guide to which element causes the anisotropy.", "Orbital moments are means over a site's atoms, projected on orthogonalised (Löwdin) atomic orbitals, in second variation, and positive where parallel to the atom's spin.", "The elements' parts nearly cancel, so second variation may be far off a self-consistent result.", "The dipolar part is summed over the spin density of the run without spin–orbit coupling. It leaves out each atom's field on itself, taking an atom to be all the points that lie nearest to it. With touching spheres as the atoms, it would be −0.0194 meV per magnetic atom, in place of −0.0176.", "In its projected form, r²SCAN sees the spin density only along the direction that is being tested, so a tilt of the spins away from that direction has no exchange field. Symmetry lets the spins cant when they lie along some of these directions. The projected form leaves out the energy of that canting, which can exceed the whole anisotropy, and reverse its sign.", "By the DFT code's own check, second variation's spin–orbit part may be off even in sign, through terms of higher order in the coupling or too coarse a k-mesh.", "The finest k-mesh has 1,728 points. The directions' energies are summed on it by tetrahedra, which have no smearing but converge more slowly with the k-mesh. The density, the spin and orbital moments and the elements' shares have a Gaussian smearing of 0.1 eV. The PAW data and the cutoff, of 429 eV, are the defaults of the DFT code."]}, "run_times": {"this_property": ["r²SCAN single point (12 atoms, 6×6×6 k-mesh, spin-polarised): 69 s on 4 vCPUs (Intel Xeon).", "NumPy and SciPy, dipolar sum over the spin density: 16 s on 4 vCPUs (Intel Xeon).", "r²SCAN single point with force-theorem magnetic anisotropy, continued from the converged state (12 atoms, 6×6×6 k-mesh, 12×12×12 k-mesh for the non-self-consistent bands, spin-polarised): 9.2 min on 4 vCPUs (Intel Xeon).", "Together these used 42 vCPU-minutes."]}}